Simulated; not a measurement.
{"formula": "VB3", "space_group": "C2/m", "property": "plasma frequency and Fermi velocity", "method": {"name": "r²SCAN", "program": "The DFT code and BoltzTraP2 26.3.1", "known_error": "In our tests on 28 metals, its plasma frequencies missed the measured ones by 13% in the median and were mostly too high, most of all in the magnets Fe and FeSn, at 1.7 and 2.6 times the measured."}, "notes": ["BoltzTraP2 interpolated the bands from 2664 irreducible k-points. The sums over the Fermi surface are at 300 K, without spin–orbit coupling. The plasma frequency is Drude's, unscreened. All electrons are taken to have one mean free path λ, which isn't calculated. Correlations that make electrons heavier are left out."], "structure": {"cell": {"a": 7.586, "b": 2.942, "c": 5.89, "beta": 110.31}, "sites": [["V", "4i", 0.1914, 0, 0.1668], ["B", "4i", 0.0554, 0, 0.7162], ["B", "4i", 0.19, 0, 0.5257], ["B", "4i", 0.462, 0, 0.1229]], "relaxed_in": "r²SCAN", "starting_structure": "a calculated one from the Open Quantum Materials Database"}, "values": {"plasma_frequency_eV": 3.09, "rms_fermi_velocity_1e5_m_per_s": 3.92, "resistivity_times_mean_free_path_1e-16_ohm_m2": 22.3, "lowest_plasma_frequency_eV": 2.25, "highest_plasma_frequency_eV": 3.99, "resistivity_times_mean_free_path_along_best_axis_1e-16_ohm_m2": 15.1, "resistivity_times_mean_free_path_along_worst_axis_1e-16_ohm_m2": 34.2}, "ground_state": {"method": "r²SCAN", "program": "dft", "energy_above_hull_meV_per_atom": 35, "magnetic_order": "none"}, "notes_on_the_results": {"notes": ["The plasma frequency is 3.99 eV along c, 2.79 along b and 2.25 normal to the bc plane, with a root mean square of 3.09.", "The resistivity times λ is 15.1 × 10⁻¹⁶ Ω m² along c, 25.4 along b and 34.2 normal to the bc plane, with a harmonic mean of 22.3."]}, "run_times": {"this_property": ["r²SCAN single point with band energies, 5 runs (8 atoms, 768 k-points): from 6 s (bands at 349 k-points) to 9 s (bands at 2,664 k-points) on 16 vCPUs, summing to 35 s.", "BoltzTraP2, band interpolation and Boltzmann transport, 3 runs (8 atoms, 4 bands): from 4 s (349 irreducible k-points) to 28 s (2,664 irreducible k-points) on 4 vCPUs (AMD EPYC), summing to 37 s.", "Together these used 12 vCPU-minutes."]}}